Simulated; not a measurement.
{"reaction": "ReCp(CO)2(NH3) → ReCp(CO)2 + NH3", "what": "Loss of NH3 from amminedicarbonyl(cyclopentadienyl)rhenium as a neutral molecule, in the gas", "ligands": {"Cp": "cyclopentadienyl", "CO": "carbonyl", "NH3": "ammine"}, "about": "Each species is calculated as one uncharged molecule in vacuum, in its lowest form found, whatever its form in a real solid, liquid or vapour. Molecules are chosen to fill series, and some have never been made.", "series": ["Loss of L from ReCp(CO)2L as a neutral molecule, in the gas"], "method": {"program": "Our DFT code, in Gaussian basis sets, with all electrons and scalar relativity (X2C).", "structures": "Shapes, conformers and spins were searched with the learned potential OrbMol-v2. The lowest few of each spin were then relaxed in PBE0-D3(BJ), which also gave the harmonic vibrations. That used x2c-TZVPPall on C and H, and the energies' basis on other atoms.", "energies": "Single points on those structures, each with a search for lower electronic states, in x2c-TZVPPall (quadruple zeta from K on) with added diffuse functions, and with no counterpoise correction. Open shells are unrestricted, and so is a singlet where that lowers it. Each species has the spin that is lowest in ωB97M-V, which is the main method. ωB97M(2) is a double hybrid. Its second-order term can fail badly for a partly filled d shell, above all in the first row.", "CCSD(T)": "On restricted Hartree–Fock orbitals, in x2c-TZVPPall, plus MP2's change on going to x2c-QZVPPall with added diffuse functions. Hf to Hg instead have cc-pwCVTZ-PP and cc-pwCVQZ-PP, with core potentials. The valence is correlated, with any shells just under it, and the rest is frozen. It isn't extrapolated to a complete basis.", "ωB97M-V in PySCF": "A repeat in a second code, PySCF, on the same structures, in def2-TZVPPD, which has core potentials beyond Kr and otherwise no relativity.", "thermal_terms": "An ideal gas at 1 bar, of rigid rotors with PBE0-D3(BJ)'s unscaled harmonic vibrations. The entropy of modes under about 100 cm⁻¹ is damped by Grimme's formula. Only one conformer counts, so entropies and free energies of floppy molecules are rough. All the methods share these terms, and the spin–orbit shift.", "charges_and_bond_orders": "Intrinsic charges and spin populations come from our DFT code's own form of intrinsic atomic orbitals, and bond orders are Wiberg–Mayer indices in similar orbitals.", "spin_orbit_coupling": "Its shift is that of self-consistent two-component PBE0, in a triple-zeta basis with spin–orbit core potentials on heavy atoms. A light degenerate radical has its first-order lowering instead, and a free F, Cl or Br atom has its hydride's shift plus that lowering (an atom's from our DFT code's built-in PBE atom)."}, "check_against_measurements": "This reaction counts as unchecked, as the check had too few cases like it. On 25 measured binding enthalpies of neutral ligands (mostly CO on transition metals, and amines and ethers on group 13), ωB97M-V is off by a mean of 13 kJ/mol (12%), and misses the marks that were set beforehand.", "check_of_the_search": "Of 139 random reactions that were searched again, with 2.5 times the effort and other random starts, 0 of 263 species and 2 of 32 saddles came out over 4 kJ/mol lower. The largest fall in a barrier was 41 kJ/mol (13%). The reaction enthalpies moved by a mean of 0.1 kJ/mol (0.04%). That leaves out 1 whose repeat hadn't ended.", "products_less_reactants": {"enthalpy_at_298_K_kJ_per_mol": {"ωB97M-V": 157.0, "PBE0-D3(BJ)": 160.4, "r²SCAN-D4": 158.4, "ωB97M(2)": 166.8, "CCSD(T)": 159.4, "ωB97M-V in PySCF": 153.8}, "agreement": "The 6 values agree on its sign. They span 13 kJ/mol, or 8% of ωB97M-V's.", "its_parts_kJ_per_mol": {"ωB97M-V electronic energy": 171.7, "spin–orbit shift": -4.1, "PBE0-D3(BJ) zero-point energy": -13.8, "heating to 298 K": 3.3}, "PBE0-D3(BJ)_entropy_at_298_K_J_per_mol_K": 147, "ωB97M-V_Gibbs_energy_at_1_bar_kJ_per_mol": {"298 K": 113, "500 K": 83, "700 K": 53}, "D3(BJ)_dispersion's_part_of_PBE0's_value_kJ_per_mol": 11.0}, "the_broken_bond_in_PBE0-D3(BJ)": {"ligand": "NH3", "distances_Å": {"Re–N": 2.204}, "bond_order": 0.43, "relaxed_force_constant_N_per_m": 160, "ligand's_intrinsic_charge_e": 0.27, "ligand's_Bader_charge_e": 0.14, "electronic_energy_to_part_the_unrelaxed_fragments_kJ_per_mol": 178, "their_relaxation_afterwards_kJ_per_mol": {"the rest": -3, "the ligand": 0}}, "ceilings_on_the_rate": {"method": "A rough ceiling, as no path was searched: the equilibrium constant, times the rate at which the two products would rejoin if every collision of hard spheres 5 Å across did so, and at most kT/h. A barrier to rejoining, a change of spin or the need to line up makes the real rate lower, perhaps by powers of ten. It's the forward rate alone, in the high-pressure limit, so a small molecule at a reactor's pressure can be far slower, and a surface far faster. The rates aren't checked against measurements, and an error of 10 kJ/mol changes one 8-fold at 300 °C. The methods share their entropies, whose error can be tenfold too, and isn't in the spread.", "200 °C": {"log10_of_the_rate_per_s": {"ωB97M-V": 0.4, "PBE0-D3(BJ)": 0.0, "r²SCAN-D4": 0.3, "ωB97M(2)": -0.7, "CCSD(T)": 0.1}, "spread_across_methods_in_powers_of_ten": 1.1, "in_ωB97M-V": {"set_by": "the products' parting", "ΔH_kJ_per_mol": 156, "log10_of_the_prefactor_of_exp(−ΔH/RT)_per_s": 17.6}}, "300 °C": {"log10_of_the_rate_per_s": {"ωB97M-V": 3.4, "PBE0-D3(BJ)": 3.1, "r²SCAN-D4": 3.3, "ωB97M(2)": 2.5, "CCSD(T)": 3.2}, "spread_across_methods_in_powers_of_ten": 0.9, "in_ωB97M-V": {"set_by": "the products' parting", "ΔH_kJ_per_mol": 155, "log10_of_the_prefactor_of_exp(−ΔH/RT)_per_s": 17.5}}, "400 °C": {"log10_of_the_rate_per_s": {"ωB97M-V": 5.5, "PBE0-D3(BJ)": 5.2, "r²SCAN-D4": 5.4, "ωB97M(2)": 4.7, "CCSD(T)": 5.3}, "spread_across_methods_in_powers_of_ten": 0.8, "in_ωB97M-V": {"set_by": "the products' parting", "ΔH_kJ_per_mol": 154, "log10_of_the_prefactor_of_exp(−ΔH/RT)_per_s": 17.4}}}, "species": [{"species": "ReCp(CO)2(NH3)", "name": "amminedicarbonyl(cyclopentadienyl)rhenium", "formula": "C7H8NO2Re", "spin": "singlet", "spins_tried": ["singlet", "triplet", "quintet"], "starts_relaxed": {"by the learned potential": 36, "by DFT, until clearly higher": 5}, "in_PBE0-D3(BJ)": {"bonds_to_the_centre": [{"ligand": "Cp", "count": 1, "binds": "by 5 of its 5 possible donor atoms", "distances_Å": {"Re–C": [2.221, 2.223, 2.303, 2.305, 2.317]}, "sum_of_those_bonds'_orders": 1.43, "ligand's_intrinsic_charge_e": -0.37}, {"ligand": "CO", "count": 2, "distances_Å": {"Re–C": 1.884}, "bond_order": 1.31, "relaxed_force_constant_N_per_m": 417, "ligand's_intrinsic_charge_e": -0.23}, {"ligand": "NH3", "count": 1, "distances_Å": {"Re–N": 2.204}, "bond_order": 0.43, "relaxed_force_constant_N_per_m": 160, "ligand's_intrinsic_charge_e": 0.27}], "angles_degrees": {"C–Re–C": [89], "C–Re–Cp": [125], "C–Re–N": [92], "Cp–Re–N": [123]}, "centre's_charge_e": {"intrinsic": 0.56, "Bader": 1.16}, "dipole_moment_D": 6.32, "highest_filled_level_eV": -5.43, "orbital_gap_eV": 4.4, "zero_point_energy_kJ_per_mol": 371.8, "entropy_at_298_K_J_per_mol_K": 444, "strongest_harmonic_infrared_bands_[cm⁻¹,km/mol]": [[808, 32], [1253, 111], [1969, 1296], [2029, 1062], [3618, 34]], "atoms_Å": "Re 0.000 0.000 0.000; C -0.705 0.011 2.194; C 0.265 -1.018 1.958; C 1.492 -0.393 1.598; C 1.290 1.026 1.609; C -0.067 1.252 1.949; H -1.722 -0.131 2.519; H 0.110 -2.076 2.090; H 2.427 -0.897 1.410; H 2.036 1.781 1.419; H -0.539 2.221 2.025; C 1.238 -0.246 -1.398; O 2.059 -0.427 -2.199; C -1.057 -1.379 -0.730; O -1.688 -2.277 -1.106; N -1.093 1.546 -1.128; H -0.627 2.445 -1.097; H -1.164 1.282 -2.102; H -2.037 1.675 -0.785"}}, {"species": "ReCp(CO)2", "name": "dicarbonyl(cyclopentadienyl)rhenium", "formula": "C7H5O2Re", "spin": "singlet", "spins_tried": ["singlet", "triplet", "quintet"], "electronic_energies_of_other_low_spins_over_this_one_kJ_per_mol": {"triplet": {"ωB97M-V": 24.9, "PBE0-D3(BJ)": 25.3, "r²SCAN-D4": 21.1, "ωB97M(2)": 41.5}}, "starts_relaxed": {"by the learned potential": 58, "by DFT, until clearly higher": 3}, "in_PBE0-D3(BJ)": {"bonds_to_the_centre": [{"ligand": "Cp", "count": 1, "binds": "by 5 of its 5 possible donor atoms", "distances_Å": {"Re–C": [2.175, 2.175, 2.283, 2.284, 2.301]}, "sum_of_those_bonds'_orders": 1.75, "ligand's_intrinsic_charge_e": -0.24}, {"ligand": "CO", "count": 2, "distances_Å": {"Re–C": 1.898}, "bond_order": 1.25, "relaxed_force_constant_N_per_m": 385, "ligand's_intrinsic_charge_e": -0.16}], "angles_degrees": {"C–Re–C": [91], "C–Re–Cp": [124]}, "centre's_charge_e": {"intrinsic": 0.55, "Bader": 1.07}, "dipole_moment_D": 4.25, "highest_filled_level_eV": -6.11, "orbital_gap_eV": 3.31, "zero_point_energy_kJ_per_mol": 267.4, "entropy_at_298_K_J_per_mol_K": 398, "strongest_harmonic_infrared_bands_[cm⁻¹,km/mol]": [[532, 24], [623, 38], [818, 29], [2007, 1352], [2065, 1058]], "atoms_Å": "Re 0.000 0.000 0.000; C 1.461 1.336 -0.900; C 1.381 1.757 0.468; C 1.803 0.665 1.265; C 2.205 -0.408 0.432; C 1.969 -0.001 -0.923; H 1.239 1.939 -1.766; H 1.062 2.723 0.824; H 1.810 0.649 2.345; H 2.612 -1.351 0.756; H 2.194 -0.573 -1.808; C -1.444 0.913 -0.826; O -2.233 1.532 -1.396; C -0.480 -1.622 -0.862; O -0.664 -2.595 -1.454"}}, {"species": "NH3", "name": "ammonia", "formula": "H3N", "smiles": "N", "spin": "singlet"}], "run_times": ["search over shapes, conformers and spins, with the learned potential OrbMol-v2, 3 runs (4 to 19 atoms): 11 to 241 s each on 4 vCPUs (AMD EPYC).", "PBE0-D3(BJ) relaxations and vibrations, in our DFT code, 2 runs (15 to 19 atoms): 1,768 to 1,970 s each on 8 vCPUs (AMD EPYC).", "single points in four functionals, with PBE0's charges and bond orders, in our DFT code, 3 runs (15 to 19 atoms): 318 to 714 s each on 8 vCPUs (AMD EPYC).", "PBE0-D3(BJ) relaxations and vibrations, in our DFT code (4 atoms): 7 s on 4 vCPUs (AMD EPYC).", "single points in four functionals, with PBE0's charges and bond orders, in our DFT code (4 atoms): 15 s on 4 vCPUs (AMD EPYC).", "PBE0 single points without and with spin–orbit coupling, in our DFT code, 2 runs (15 to 19 atoms): 28 to 30 s each on 8 vCPUs (AMD EPYC).", "CCSD(T) in a triple-zeta basis, and MP2 in a quadruple-zeta one, in our DFT code (19 atoms): 31 s on one H200.", "CCSD(T) in a triple-zeta basis, and MP2 in a quadruple-zeta one, in our DFT code (15 atoms): 425 s on 32 vCPUs (AMD EPYC).", "PBE0 single points without and with spin–orbit coupling, in our DFT code (4 atoms): 3 s on 4 vCPUs (AMD EPYC).", "CCSD(T) in a triple-zeta basis, and MP2 in a quadruple-zeta one, in our DFT code (4 atoms): 3 s on 4 vCPUs (AMD EPYC).", "PBE0-D3(BJ) single points of the two unrelaxed fragments, in our DFT code (15 atoms): 36 s on 8 vCPUs (AMD EPYC)."]}